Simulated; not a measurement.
{"material": "amorphous Ge₄₂S₅₈", "family": "infrared chalcogenide glasses", "design": {"base": "Ge", "second": "S", "second_percent": 58, "third": null, "third_percent": 0, "fourth": null, "fourth_percent": 0}, "nominal_atomic_percent": {"Ge": 42.0, "S": 58.0}, "method": "One cell of this glass, which learned potentials quenched from the melt and DFT then relaxed. One cell's values scatter about the glass's. The melts were cooled under a load, which was chosen to bring six trial glasses near their measured densities. So fast a quench leaves more disorder than a real glass has, and the composition may really crystallise or unmix. VASP then calculated the cells in r²SCAN+rVV10 at one k-point, without spin. A cell counts as relaxed if no force is over 0.15 eV/Å. A learned potential proposes how the ions follow a strain or a field, and directions in which it slides are pinned. That can leave one cell's modulus a fifth too high. The moduli are Voigt's averages, an upper bound. Neighbours are counted within 0.4 Å of the sum of their covalent radii but not across four-membered rings, and their means are over the atoms. The mean bond length averages each kind of bond's median. The formation energy is from the elements' crystals and molecules, whose runs had their own cutoff and k-meshes, with no correction. The electrons' responses are plain r²SCAN's. The spectrum is of independent electrons on a finer mesh, with the empty bands raised by HSE06's shift. Tauc's line is fitted where α is 100,000 to 400,000 per cm. The index is at 1550 nm, from that spectrum alone. The index leaves out the defects' absorption, below the Tauc gap or under 0.25 eV in r²SCAN. A nearly gapless cell's index can be a fifth from the others'.", "check_against_measurements": {"summary": "Against measurements on chalcogenide films and glasses, this method's mean error, and its root-mean-square error in a change, were: density 3% low and 4% (32 cases, and 1 with no value); Young's modulus 14% low and 20% (32 cases); index 7% high and 11% (18 cases); dielectric constant κ 4% high and 24% (8 cases, and 2 with no value); Tauc gap 22% low and 29% (27 cases). Over amorphous materials of all sorts, they were 1% high and 2% for 50 bond lengths, and 1% high and 13% for 53 coordination numbers. Between like materials the Tauc gap did no better than predicting no change. There were too few cases to judge dielectric constant κ. No formation energy or thermal conductivity was compared.", "properties": {"density": {"bar": "met", "least_change_taken_as_resolved": "10%"}, "Young's modulus": {"bar": "missed, with an error in a change of 20%, against a bar of 13% and 44% for predicting no change", "least_change_taken_as_resolved": "22%"}, "refractive index": {"bar": "missed, with an error in a change of 11%, against a bar of 3.5% and 22% for predicting no change", "least_change_taken_as_resolved": "13%"}, "mean bond length": {"bar": "missed, with an error in a change of 2.7% among films, against a bar of 2% and 22% for predicting no change", "least_change_taken_as_resolved": "4%"}, "mean coordination number": {"bar": "missed, with an error in a change of 13% (15% among films), against a bar of 10% and 69% for predicting no change", "least_change_taken_as_resolved": "17%"}}, "failed": {"Tauc gap, between like materials": "an error in a change of 29%, against a bar of 9% and 24% for predicting no change"}}, "atoms_in_the_cell": {"Ge": 42, "S": 58}, "density_g_per_cm3": 3.197, "youngs_modulus_gpa": 20.753, "mean_coordination": 2.8, "mean_bond_length_angstrom": 2.285, "formation_energy_ev_per_atom": -0.233, "static_dielectric_constant": 10.452, "refractive_index": 2.477, "tauc_gap_ev": 1.763, "bulk_modulus_gpa": 15.288, "shear_modulus_gpa": 8.147, "electronic_dielectric_constant": 5.919, "hse06_gap_between_levels_at_gamma_ev": 1.861, "failures": [], "structure_from_the_learned_potential": {"cubic_cell_side_angstrom": 13.539, "positions_angstrom": {"Ge": [[5.266, 4.952, 11.224], [10.414, 4.079, 8.216], [11.744, 3.07, 0.355], [8.886, 3.858, 2.181], [11.75, 10.342, 0.94], [2.153, 2.654, 2.298], [12.159, 0.155, 5.545], [7.21, 6.346, 9.625], [6.917, 12.156, 7.317], [4.358, 13.523, 9.433], [4.214, 13.218, 2.481], [3.545, 6.457, 5.945], [0.569, 8.243, 6.185], [1.791, 5.487, 7.353], [5.025, 10.981, 11.407], [3.803, 4.548, 0.143], [10.446, 7.538, 9.614], [1.103, 13.034, 10.447], [12.441, 8.034, 0.069], [9.055, 10.11, 10.162], [6.663, 10.493, 1.242], [2.688, 2.771, 5.576], [12.955, 9.715, 3.082], [7.322, 10.273, 4.571], [7.232, 8.062, 12.259], [12.946, 1.954, 11.905], [2.924, 11.511, 1.2], [3.837, 9.806, 5.817], [1.927, 0.533, 4.779], [2.02, 8.088, 1.742], [5.335, 4.948, 2.097], [9.961, 0.627, 8.36], [5.04, 5.029, 4.555], [11.279, 2.274, 3.79], [12.007, 4.835, 11.082], [3.015, 8.329, 9.143], [11.351, 0.607, 10.525], [8.072, 12.646, 3.9], [9.711, 11.517, 12.33], [1.221, 11.097, 13.055], [7.763, 6.877, 3.261], [7.289, 1.731, 9.791]], "S": [[1.247, 9.354, 7.932], [7.305, 10.988, 12.501], [1.006, 0.802, 2.731], [5.311, 9.424, 4.035], [10.594, 12.709, 6.786], [12.336, 2.36, 5.775], [11.718, 5.205, 13.238], [12.523, 9.527, 5.265], [1.672, 3.956, 0.55], [5.366, 1.687, 8.518], [10.744, 9.441, 8.645], [8.135, 12.973, 9.136], [4.184, 1.836, 1.878], [13.257, 7.55, 2.347], [4.441, 10.128, 0.296], [5.556, 5.006, 9.0], [0.571, 12.7, 5.888], [12.486, 3.557, 2.424], [1.996, 11.079, 10.969], [7.447, 5.476, 11.71], [9.589, 8.152, 11.631], [9.02, 6.245, 8.285], [12.861, 12.085, 0.073], [6.917, 0.072, 5.695], [3.783, 12.853, 4.626], [5.0, 11.621, 8.388], [8.718, 2.451, 7.737], [4.827, 13.302, 11.58], [7.139, 5.685, 5.057], [6.816, 3.366, 1.612], [3.921, 6.365, 12.32], [8.82, 8.705, 3.863], [6.371, 12.817, 2.008], [2.163, 6.174, 9.388], [11.38, 0.065, 3.458], [1.285, 0.791, 12.265], [1.963, 4.147, 3.962], [9.779, 11.338, 1.122], [7.653, 10.143, 6.842], [4.615, 7.919, 7.252], [1.827, 10.3, 2.825], [12.43, 6.661, 9.916], [12.596, 12.394, 9.872], [2.246, 0.284, 8.75], [1.768, 3.276, 7.524], [2.364, 7.963, 4.733], [6.079, 7.021, 1.764], [4.921, 3.014, 5.53], [9.252, 3.017, 4.213], [0.289, 3.641, 10.754], [13.383, 6.162, 6.422], [9.668, 2.385, 0.669], [1.127, 8.835, 13.121], [4.679, 3.079, 12.179], [9.722, 0.237, 11.998], [6.557, 8.413, 10.01], [10.218, 3.672, 10.483], [9.492, 5.981, 2.117]]}}, "structure_relaxed_by_dft": {"cubic_cell_side_angstrom": 13.663, "positions_angstrom": {"Ge": [[5.374, 5.025, 11.443], [10.326, 4.153, 8.469], [11.77, 3.19, 0.333], [8.896, 3.97, 2.227], [12.042, 10.166, 0.776], [2.1, 2.748, 2.279], [12.046, 13.368, 5.034], [7.304, 6.466, 9.906], [7.021, 12.243, 7.691], [4.359, 0.027, 9.687], [4.239, 13.425, 2.389], [3.632, 6.478, 6.014], [0.692, 8.303, 6.132], [1.838, 5.518, 7.417], [5.089, 11.083, 11.591], [3.816, 4.664, 0.206], [10.571, 7.752, 9.753], [0.975, 13.253, 10.464], [12.991, 7.927, 13.569], [9.148, 10.308, 10.209], [6.621, 10.775, 1.501], [2.575, 2.719, 5.594], [13.266, 9.637, 2.948], [7.59, 10.38, 4.939], [7.394, 8.35, 12.548], [12.859, 2.004, 11.964], [2.921, 11.732, 1.106], [3.976, 9.901, 5.899], [1.81, 0.481, 4.675], [2.371, 8.247, 1.614], [5.319, 5.036, 2.202], [9.913, 0.768, 8.099], [5.04, 4.95, 4.656], [11.369, 2.223, 3.665], [12.109, 5.014, 11.217], [3.053, 8.394, 9.151], [11.182, 0.786, 10.536], [8.64, 12.679, 4.417], [9.759, 11.593, 12.365], [1.312, 11.147, 13.022], [7.781, 6.909, 3.488], [7.409, 1.737, 10.13]], "S": [[1.334, 9.455, 7.872], [7.35, 11.009, 12.651], [0.947, 0.886, 2.623], [5.547, 9.809, 4.132], [10.509, 12.078, 5.918], [12.28, 1.869, 5.68], [11.899, 5.374, 13.408], [12.738, 9.46, 5.128], [1.659, 4.168, 0.607], [5.452, 1.724, 8.858], [10.941, 9.647, 8.774], [8.32, 13.107, 9.378], [4.108, 1.923, 1.791], [0.037, 7.501, 2.189], [4.489, 10.259, 0.437], [5.659, 5.118, 9.221], [0.45, 12.54, 5.444], [12.539, 3.651, 2.409], [1.917, 11.267, 10.899], [7.529, 5.521, 11.944], [9.756, 8.332, 11.77], [9.07, 6.464, 8.498], [12.988, 11.978, 13.515], [7.166, 13.627, 6.003], [3.781, 13.054, 4.536], [5.027, 11.775, 8.664], [8.469, 2.748, 8.158], [4.755, 13.393, 11.858], [7.172, 5.544, 5.179], [6.797, 3.41, 1.812], [4.005, 6.462, 12.52], [8.921, 8.652, 4.215], [6.339, 13.088, 1.866], [2.197, 6.232, 9.453], [11.399, 0.116, 2.906], [1.107, 0.832, 12.324], [1.886, 4.153, 4.018], [9.934, 10.796, 0.898], [7.536, 10.133, 7.225], [4.726, 7.948, 7.313], [1.927, 10.362, 2.744], [12.546, 6.804, 9.974], [12.612, 12.813, 9.719], [2.289, 0.35, 8.85], [1.689, 3.295, 7.546], [2.539, 8.038, 4.742], [6.081, 7.135, 2.019], [4.834, 2.91, 5.586], [9.388, 3.042, 4.204], [0.185, 3.704, 10.858], [13.599, 6.245, 6.447], [9.623, 2.649, 0.579], [1.488, 8.886, 13.067], [4.69, 3.17, 12.403], [10.06, 0.127, 12.477], [6.533, 8.483, 10.333], [10.217, 3.984, 10.778], [9.469, 6.103, 2.214]]}}, "run_times": ["melt and quench on a learned NEP in LAMMPS, and an anneal on PET-MAD-S 1.6, 6 runs (100 atoms): 1,227 to 1,414 s each on 4 vCPUs (AMD EPYC).", "r²SCAN+rVV10 relaxation in VASP, 6 runs (100 atoms): 282 to 1,413 s each on 16 vCPUs (AMD EPYC).", "r²SCAN response to a field in VASP, 4 runs (100 atoms): 868 to 2,356 s each on 16 vCPUs (AMD EPYC, Intel Xeon).", "r²SCAN+rVV10 force constants in VASP, 4 runs (100 atoms): 428 to 745 s each on 16 vCPUs (AMD EPYC).", "r²SCAN+rVV10 elastic constants in VASP, 6 runs (100 atoms): 608 to 1,185 s each on 16 vCPUs (AMD EPYC).", "HSE06 levels in VASP, 4 runs (100 atoms): 107 to 184 s each on 16 vCPUs (AMD EPYC).", "r²SCAN optical spectrum in VASP, 4 runs (100 atoms): 365 to 634 s each on 16 vCPUs (AMD EPYC, Intel Xeon)."]}